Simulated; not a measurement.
{"formula": "TiRh2Zn", "space_group": "Fm-3m", "property": "plasma frequency and Fermi velocity", "method": {"name": "r²SCAN", "program": "The DFT code and BoltzTraP2 26.3.1", "known_error": "In our tests on 28 metals, its plasma frequencies missed the measured ones by 13% in the median and were mostly too high, most of all in the magnets Fe and FeSn, at 1.7 and 2.6 times the measured."}, "notes": ["BoltzTraP2 interpolated the bands from 328 irreducible k-points. The sums over the Fermi surface are at 300 K, without spin–orbit coupling. The plasma frequency is Drude's, unscreened. All electrons are taken to have one mean free path λ, which isn't calculated. Correlations that make electrons heavier are left out."], "structure": {"cell": {"a": 6.045}, "sites": [["Ti", "4a", 0, 0, 0], ["Rh", "8c", 0.25, 0.25, 0.25], ["Zn", "4b", 0.5, 0.5, 0.5]], "relaxed_in": "r²SCAN", "starting_structure": "a calculated one from the Open Quantum Materials Database"}, "values": {"plasma_frequency_eV": 2.46, "rms_fermi_velocity_1e5_m_per_s": 5.35, "resistivity_times_mean_free_path_1e-16_ohm_m2": 45.3}, "ground_state": {"method": "r²SCAN", "program": "dft", "energy_above_hull_meV_per_atom": 0, "magnetic_order": "none"}, "notes_on_the_results": {"notes": ["On their own k-mesh, these sums have 0.11 states per eV and atom at the Fermi level."]}, "run_times": {"this_property": ["r²SCAN single point with band energies, 5 runs (4 atoms, 9×9×9 k-mesh): from 5 s (bands at 56 k-points) to 14 s (bands at 320 k-points) on 4 vCPUs (AMD EPYC), summing to 45 s.", "BoltzTraP2, band interpolation and Boltzmann transport, 3 runs (4 atoms, 4 bands): from 7 s (56 irreducible k-points) to 11 s (328 irreducible k-points) on 4 vCPUs (Intel Xeon), summing to 25 s.", "Together these used 4.7 vCPU-minutes."]}}